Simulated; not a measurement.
{"formula": "Rb2SnSb", "space_group": "Pbcm", "property": "plasma frequency and Fermi velocity", "method": {"name": "r²SCAN+rVV10", "program": "The DFT code and BoltzTraP2 26.3.1", "known_error": "In our tests on 28 metals, its plasma frequencies missed the measured ones by 13% in the median and were mostly too high, most of all in the magnets Fe and FeSn, at 1.7 and 2.6 times the measured."}, "notes": ["BoltzTraP2 interpolated the bands from 16536 irreducible k-points. The sums over the Fermi surface are at 300 K, without spin–orbit coupling. The plasma frequency is Drude's, unscreened. All electrons are taken to have one mean free path λ, which isn't calculated. Correlations that make electrons heavier are left out."], "caution": "Some of these results are doubtful; see the notes after them.", "values": {"plasma_frequency_eV": 2.04, "rms_fermi_velocity_1e5_m_per_s": 6.21, "resistivity_times_mean_free_path_1e-16_ohm_m2": 94.2, "lowest_plasma_frequency_eV": 0.48, "highest_plasma_frequency_eV": 3.46, "resistivity_times_mean_free_path_along_best_axis_1e-16_ohm_m2": 36.7, "resistivity_times_mean_free_path_along_worst_axis_1e-16_ohm_m2": 521}, "structure": {"cell": {"a": 6.976, "b": 13.601, "c": 6.477}, "sites": [["Rb", "4d", 0.109, 0.1603, 0.25], ["Rb", "4d", 0.3315, 0.4864, 0.25], ["Sn", "4c", 0.5933, 0.25, 0], ["Sb", "4d", 0.1717, 0.8858, 0.25]], "relaxed_in": "r²SCAN+rVV10", "starting_structure": "a calculated one, made by putting other elements into a structure from the Materials Project or the Crystallography Open Database and relaxing it with the learned potential PET-OMat"}, "ground_state": {"method": "r²SCAN+rVV10", "program": "dft", "energy_above_hull_meV_per_atom": 0, "magnetic_order": "none"}, "notes_on_the_results": {"notes": ["The plasma frequency is 3.46 eV along c, 0.55 along b and 0.48 along a, with a root mean square of 2.04. On their own k-mesh, these sums have 0.16 states per eV and atom at the Fermi level.", "The resistivity times λ is 36.7 × 10⁻¹⁶ Ω m² along c, 379 along b and 521 along a, with a harmonic mean of 94.2.", "Its free electrons move almost only along one direction. Such a metal often opens a gap by a Peierls distortion, which needs a larger cell or less symmetry than the relaxation allows.", "The remaining notes are on the crystal's structure and ground state.", "The ground state's bands, in r²SCAN+rVV10, touch or overlap only slightly, and that functional can close a real gap."]}, "run_times": {"this_property": ["r²SCAN+rVV10 single point with band energies, 27 runs (16 atoms, 72 k-points): from 12 s (bands at 36 k-points) to 5.2 min (bands at 1,837 k-points) on 16 vCPUs, summing to 53 min.", "BoltzTraP2, band interpolation and Boltzmann transport, 6 runs (16 atoms, 6 bands): from 2 s (36 irreducible k-points) to 45 s (2,925 irreducible k-points) on 4 vCPUs (AMD EPYC), summing to 59 s.", "BoltzTraP2, band interpolation and Boltzmann transport, 2 runs (16 atoms, 6 bands): 3.2 min (7,790 irreducible k-points) and 18 min (16,536 irreducible k-points) on 32 vCPUs (Intel Xeon).", "Together these used 25 vCPU-hours."]}}